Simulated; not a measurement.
{"property": "capture of carriers at a defect's level", "host": "zinc-blende ZnS", "formula": "ZnS", "space_group": "F-43m", "defect": "P on a site of S", "symbol": "P_S", "level": "(+3/+2)", "series": ["Capture at the levels of P_S in zinc-blende ZnS", "Capture at the (+3/+2) level of P_S in zinc-blende ZnS, alone and with a neighbouring defect", "Capture at the (+3/+2) level of defects on a site of S in zinc-blende ZnS", "Capture at the (+3/+2) level of P on an anion's site, in several hosts"], "method": "Every value is calculated by DFT, and not measured, in our plane-wave PAW DFT code. Each is under its method's name: the screened hybrid HSE06; DD-r²SCAN, which is r²SCAN with a share of 1/ε∞ = 0.184 of unscreened exact exchange; the middle-range hybrid HISS; or plain r²SCAN, whose gap is too narrow. The cell has 216 sites, on r²SCAN's lattice, with one mean-value k-point and smooth cutoffs centred on 300 eV (HSE06 and HISS) and 360 eV (DD-r²SCAN and r²SCAN). Each charge's start came from a search of many sites, shapes and spins in r²SCAN and HSE06. HSE06 relaxed those starts. To find two states that a downhill path joins, one charge's structure is then given the other charge and relaxed. Each method relaxed both states at those spins, and followed each along the line through the minima, with closed shells kept unpolarised. Lower electronic states were searched for at both minima's structures, and not at the other points. The points take a looser SCF tolerance than the default, which moved a test's energy by under 0.2 meV. Where the carrier leaves its orbital on the defect, the difference of the two curves is extended as a straight line. Levels have Kumagai and Oba's correction (Phys. Rev. B 89, 195205), and count from that method's own band edges. The ions beyond the cell are added, as a second vibration that a point charge displaces, to the relaxation energies, Huang–Rhys factors, light, barriers and cross-sections. Cross-sections follow Alkauskas, Yan and Van de Walle (Phys. Rev. B 90, 075202), on each method's anharmonic curves. All take HSE06's electron–phonon coupling with the bands within 26 meV of the edge, uncorrected for the cell's charge, and a point charge's Sommerfeld factor at HSE06's harmonic mean mass. That analysis is by our own code. There is no spin–orbit coupling, dispersion term, vibrational entropy or narrowing of the gap by vibrations.", "lab_check": {"result": "This kind missed most of the marks that were set before it was compared with measurements. Only its levels passed. The figures are HSE06's, mostly for Si, Ge and GaN, and no gate oxide or silicon nitride was checked.", "levels": "Passed in HSE06 and DD-r²SCAN, and missed in the other two. 55 of 57 were found, and missed by 0.13 eV on average (10% of the gap), and by up to 0.67. DD-r²SCAN's missed by 0.13, HISS's by 0.18 and r²SCAN's by 0.28. Differences within a host missed by 0.14 eV, which is 90% of their mean size, though those over 0.2 eV had the right sign in 93% of pairs. The only three in oxides (Ga₂O₃ and ZnO) were all about 0.4 eV too shallow (34 to 71% of their depth). HSE06's gaps of GaN and AlN are 8% too narrow, and the other hybrids' 5 to 16% too wide. Oxides' gaps may be further off.", "relaxation_energies": "Missed. 20 were too large by 0.17 eV on average (53% of the measured mean), as an offset and not a factor, and the other hybrids' were larger still. In GaN about 0.07 eV of that comes from how the measured ones are defined. Changes within a host were good to 28%, and those over 0.1 eV had the right sign in 96% of pairs. Ten phonon energies were 37% too low, largely as they leave out the ions beyond the cell.", "light": "Missed. All 16 energies were too low, by 0.45 eV on average (17%; DD-r²SCAN's missed by 12% and HISS's by 11%) and by up to 1.3 in ZnO, though changes over 0.2 eV within a host all had the right sign. Ten widths in GaN were within 11% on average, but their order was unreliable.", "cross_sections": "Missed badly. 30 of 44 got a value. The 16 that release under three times their relaxation energy were off by a median factor of 10, and by up to 10⁵. The other 14 were off by a median factor of about 6,000, and by up to 10¹⁰ or more, nearly all too low, as were all 7 at attractive centres.", "barriers": "Missed. The cross-sections' own had a value for only 11, which missed by 0.02 eV on average, or as much as their size. Of the 16 classical barriers on the curves, 8 were under 0.1 eV, and the rest were 0.12 to 2.3 eV. So a high barrier or a small cross-section here doesn't show that the real capture is slow."}, "known_error": "A random sample, of 69 levels of 25 defects, was repeated in HSE06 in a cell about twice as large, at one k-point. In gaps over 2 eV the levels moved by 0.3% of the gap on average, the relaxation energies by 1.5% of their mean and the barriers by 5% of theirs. In narrower gaps those were 1.3%, 7% and 27%, the last mostly in a few cases. Cross-sections typically moved under twofold, but at worst by over 10⁵ (in Ge). By the later, fuller set of those repeats, about one in nine distances between the minima, and one in seven Huang–Rhys factors, moved by 10% or more. Searching 26 crossings in all coordinates changed their barriers by about 20% of their mean, and lowered 5 by over 0.1 eV. In a small cell, VASP's HSE06 repeated 172 sums of the two relaxation energies to 0.3% of their mean in the wider gaps, and to 0.5% in the narrower. In one more it ended in another electronic state, and was 55% higher. A barrier that rests on an extended curve is rough. Searching 47 defects again, with three times the random moves, found a state that was over 0.1 eV lower at 5 of their 154 stable charges (3%), all in oxides.", "definitions": "Q is the mass-weighted distance along the straight line from the higher charge's minimum (x = 0) to the lower's (x = 1). A charge's relaxation energy is its energy at the other's structure above its own minimum. Its phonon energy is from the cell's curvature along Q about that minimum, and its Huang–Rhys factor counts the phonons in its relaxation. A barrier on the curves is the least classical energy at which the two states meet, with the carrier at its band's edge. Tunnelling or a crossing off the line can make a real activation energy far lower, and a repulsive centre's field adds to it. Marcus's is (released − λ)²/4λ, for the mean relaxation energy λ, where the two are within twofold. A capture is inverted if it releases more than the final charge's relaxation energy. Light's energies are vertical ones, between the level and that band's edge. They're given where they lie in the gap and both charges keep the carrier on the defect, and don't show that it glows. A width is at half height, for a Gaussian. It takes one vibration along the line for all those in the cell, and so is narrower than they would give wherever soft and stiff ones both take part. A cross-section is for direct capture by many phonons alone, into one final structure, and is the coefficient over √(3kT/m), with the density-of-states mass. It leaves out capture through excited or hydrogen-like states, other vibrations, Auger capture and light, so a real one can be far larger. The carrier is taken to be in its band, though many oxides trap holes by themselves. A host's atom between the sites, with an empty site beside it, has sometimes just swung aside by about 1 Å, with its bonds whole. A small v is a vacancy.", "notes_with_values_in_HSE06_unless_they_name_another_method": ["Some of these results are doubtful; see the notes after them."], "band_gap_eV": {"HSE06": 3.38, "DD-r²SCAN": 3.94, "HISS": 3.92, "r²SCAN": 2.71}, "level_above_valence_band_eV": {"HSE06": 0.1, "DD-r²SCAN": 0.19, "HISS": 0.33, "r²SCAN": -0.53}, "distance_between_the_minima_u½Å": {"HSE06": 8.42, "DD-r²SCAN": 8.37, "HISS": 8.44, "r²SCAN": 8.52}, "longest_move_of_an_atom_Å": {"HSE06": 0.7, "DD-r²SCAN": 0.69, "HISS": 0.71, "r²SCAN": 0.71}, "part_of_each_relaxation_energy_from_ions_beyond_the_cell_eV": 0.08, "states": [{"charge": 3, "net_spin_μB": 0, "structure_in_HSE06": "One P lies between the sites, with 2 S at 2.15 to 2.16 Å and 2 Zn at 2.36 to 2.48 Å. A 4-fold site of S is empty, 1.50 Å from the P. Of the host's other atoms, these have drawn apart: Zn–S from 2.33 to 3.13 Å and Zn–S from 2.33 to 3.66 Å.", "relaxation_is_a_rough_one_from_an_extended_curve_in": "HSE06, DD-r²SCAN and r²SCAN", "relaxation_energy_eV": {"HSE06": 1.18, "DD-r²SCAN": 1.18, "HISS": 1.39, "r²SCAN": 1.28}, "phonon_energy_meV": {"HSE06": 32, "DD-r²SCAN": 32, "HISS": 34, "r²SCAN": 30}, "Huang_Rhys_factor": {"HSE06": 36.0, "DD-r²SCAN": 36.0, "HISS": 41.0, "r²SCAN": 42.0}}, {"charge": 2, "net_spin_μB": 1, "structure_in_HSE06": "One P lies 0.92 Å from a 4-fold site of S, with 1 S at 2.13 Å and 3 Zn at 2.39 to 2.60 Å. Of the host's other atoms, these have drawn apart: Zn–S from 2.33 to 3.76 Å.", "relaxation_energy_eV": {"HSE06": 2.26, "DD-r²SCAN": 2.4, "HISS": 2.46, "r²SCAN": 2.29}, "phonon_energy_meV": {"HSE06": 22, "DD-r²SCAN": 23, "HISS": 24, "r²SCAN": 22}, "Huang_Rhys_factor": {"HSE06": 100.0, "DD-r²SCAN": 100.0, "HISS": 100.0, "r²SCAN": 100.0}}], "electron_capture": {"reaction": "P_S(+3) + e⁻ → P_S(+2)", "centre": "attractive", "energy_released_eV": {"HSE06": 3.28, "DD-r²SCAN": 3.74, "HISS": 3.59, "r²SCAN": 3.24}, "barrier_rests_on_an_extended_curve_in": "HSE06, DD-r²SCAN, HISS and r²SCAN", "barrier_on_the_curves_eV": {"HISS": "0.5 to 0.7, by where the extension begins"}, "Marcus's_barrier_eV": {"HSE06": 0.35, "HISS": 0.36, "r²SCAN": 0.3}, "emitted_light_eV": {"HSE06": 1.01, "DD-r²SCAN": 1.35, "HISS": 1.14, "r²SCAN": 0.95}, "its_width_at_0_K_eV": {"HSE06": 0.33, "DD-r²SCAN": 0.35, "HISS": 0.33, "r²SCAN": 0.34}, "doubts_on_the_cross_section": "In HSE06 and r²SCAN the curves cross close to the minimum at which the coupling was taken, where a coupling that is linear in the move vanishes, so the cross-section may be off tenfold or more, mostly by being too small. An attractive centre often captures much faster through its hydrogen-like states.", "direct_multiphonon_cross_section_at_300_K_cm²": {"HSE06": 5.6e-19, "DD-r²SCAN": 4.5e-22, "r²SCAN": 2.7e-18}, "its_range_among_the_hybrids_in_decades": 3.1, "in_HSE06": {"coupling_eV_per_u½Å": 0.039, "coupling_taken_at": "P_S(+3)", "Sommerfeld_factor_at_300_K": 25.0, "coefficient_at_300_K_cm³_per_s": 1.5e-11, "cross_section_cm²": {"150 K": 5.1e-20, "450 K": 4.2e-18}, "its_activation_energy_near_300_K_eV": 0.12}}, "hole_capture": {"reaction": "P_S(+2) + h⁺ → P_S(+3)", "centre": "repulsive", "energy_released_eV": {"HSE06": 0.1, "DD-r²SCAN": 0.19, "HISS": 0.33, "r²SCAN": -0.53}, "Marcus's_barrier_eV": {"HSE06": 0.38, "HISS": 0.33, "r²SCAN": 0.75}, "absorbed_light_that_frees_the_carrier_eV": {"HSE06": 2.36, "DD-r²SCAN": 2.59, "HISS": 2.79, "r²SCAN": 1.76}, "doubts_on_the_cross_section": "A point charge overstates the repulsion of so heavy or weakly screened a carrier.", "direct_multiphonon_cross_section_at_300_K_cm²": {"HSE06": "under 1e-24", "DD-r²SCAN": "under 1e-24", "HISS": "under 1e-24", "r²SCAN": "under 1e-24"}, "in_HSE06": {"coupling_eV_per_u½Å": 0.0059, "coupling_taken_at": "P_S(+3)", "Sommerfeld_factor_at_300_K": 5.7e-05}}, "agreement_between_methods": {"the_level_lies": {"in the gap's lower half": "HSE06, DD-r²SCAN and HISS", "outside the gap": "r²SCAN"}, "the_lower_barrier_on_the_curves_is": {"the electron's": "HSE06 and r²SCAN", "the hole's": "DD-r²SCAN"}, "the_electron's_capture_is": {"inverted": "HSE06, DD-r²SCAN, HISS and r²SCAN"}, "the_hole's_capture_is": {"not inverted": "HSE06, DD-r²SCAN, HISS and r²SCAN"}, "range_of_λ_among_the_hybrids_as_percent_of_its_mean": 11}, "atoms_in_HSE06": {"orbital_that_takes_the_carrier": "By Löwdin's projections at x = 0.5 and one k-point, which can make like atoms differ, it has 51% on P1 (mostly p) and 24% on S2 (mostly p), and 2% on the half of the atoms that is furthest from the defect.", "bonds_and_near_distances_that_change_most_Å_from_+3_to_+2": ["S2–P1 2.160 → 3.347", "Zn6–S2 3.128 → 2.323", "Zn4–P1 3.159 → 2.601", "Zn1–S2 2.618 → 2.331", "Zn5–S2 2.421 → 2.296", "S3–Zn1 2.202 → 2.296"], "columns": "atom | place at x = 0, in Å from the defect's middle | move to x = 1, in Å | moments at x = 0 and 1, in μB | Bader charges likewise", "nearest_atoms": ["P1 | -0.48 0.28 -0.50 | 0.38 0.03 0.58 | 0.00 0.52 | 0.23 -0.09", "S1 | -1.64 1.91 0.27 | 0.04 -0.10 -0.09 | 0.00 0.10 | -0.85 -0.85", "S2 | -1.82 -0.09 -2.16 | -0.44 -0.25 -0.23 | 0.00 0.04 | -0.84 -0.95", "Zn1 | -0.94 -2.04 -0.65 | -0.10 0.37 -0.27 | 0.00 0.03 | 0.91 0.91", "Zn2 | 1.73 1.21 -1.10 | 0.13 0.03 0.19 | 0.00 0.03 | 0.93 0.91", "Zn3 | 2.14 -1.95 2.18 | -0.02 0.04 -0.02 | 0.00 0.01 | 0.95 0.95", "Zn4 | -1.09 1.29 2.43 | 0.12 -0.11 -0.06 | 0.00 0.09 | 0.95 0.93", "Zn5 | -3.61 0.98 -0.93 | 0.01 -0.10 -0.06 | 0.00 0.01 | 0.99 0.98", "S3 | -2.35 -3.14 0.63 | 0.10 0.14 -0.13 | 0.00 0.00 | -0.95 -0.97", "Zn6 | -3.78 -1.91 -3.79 | 0.14 0.20 0.12 | 0.00 0.01 | 0.96 0.98"]}, "curves_in_HSE06": {"columns": "x | Q in u½Å | the cell's energy in eV above its own minimum, of P_S(+3) | of P_S(+2). Brackets mark a point that the curve leaves out, as one charge's electrons are changing their state there or before it, and a dash one that wasn't obtained.", "points": ["-0.39 | -3.31 | 2.674 | –", "-0.32 | -2.65 | 1.455 | –", "-0.23 | -1.91 | 0.625 | –", "-0.17 | -1.44 | 0.321 | (2.634)", "0.00 | 0.00 | 0.000 | 2.178", "0.17 | 1.40 | 0.157 | 1.564", "0.33 | 2.81 | 0.453 | 1.084", "0.50 | 4.21 | 0.728 | 0.684", "0.67 | 5.61 | 0.905 | 0.349", "0.83 | 7.01 | 0.973 | 0.101", "1.00 | 8.42 | (1.016) | 0.000", "1.20 | 10.14 | (1.257) | 0.204", "1.34 | 11.29 | (1.670) | 0.637", "1.48 | 12.49 | (2.435) | 1.445", "1.62 | 13.62 | (3.582) | 2.646"]}, "host_crystal": {"primitive_cell_Å": ["2.6951 -2.6951 0.0000", "-2.6951 0.0000 -2.6951", "2.6951 2.6951 0.0000"], "supercell_matrix": [[-3, 0, 3], [-3, 0, -3], [-3, -6, -3]], "nearest_image_Å": 16.2, "means_over_directions_in_r²SCAN": {"optical_permittivity": 5.43, "static_permittivity": 8.53, "mean_longitudinal_optical_phonon_meV": 42}, "masses_of_one_band_and_valley_in_HSE06": {"electron": {"density_of_states": 0.2, "harmonic_mean": 0.2}, "hole": {"density_of_states": 1.0, "harmonic_mean": 0.39}}}, "notes_on_the_results": {"notes_with_values_in_HSE06_unless_they_name_another_method": ["In P_S(+3), P has left its site.", "At the other charge's structure P_S(+3) has a lower electronic state than the one whose values are given: by 0.30 eV in HISS (net spin 2 μB).", "P_S(+2) is never the lowest charge (a negative U), by at least 0.03 eV: +3 and +1 are equal at 0.07 eV from the valence band's edge.", "In HSE06, DD-r²SCAN, HISS and r²SCAN an atom moves by over 0.6 Å, so one straight vibration describes the change only roughly.", "In r²SCAN the level lies outside the gap, so one of the two charges would give up its carrier to a band."]}, "run_times": ["HSE06 relaxation and search for lower electronic states in our DFT code, 3 runs (216 atoms): 28 to 40 s each on one H100.", "HSE06 in our DFT code: both charges' relaxations, the points of both curves, and the searches for lower electronic states (216 atoms): 293 s on one H100.", "HSE06 relaxation of the perfect supercell, and band edges in the primitive cell, in our DFT code (216 atoms): 21 s on one H200.", "HSE06 electron–phonon couplings with the band edges in our DFT code (216 atoms): 83 s on one H100.", "DD-r²SCAN in our DFT code: both charges' relaxations, the points of both curves, and the searches for lower electronic states (216 atoms): 495 s on one H100.", "DD-r²SCAN relaxation of the perfect supercell, and band edges in the primitive cell, in our DFT code (216 atoms): 14 s on one H200.", "HISS in our DFT code: both charges' relaxations, the points of both curves, and the searches for lower electronic states (216 atoms): 331 s on one H100.", "HISS relaxation of the perfect supercell, and band edges in the primitive cell, in our DFT code (216 atoms): 30 s on one H200.", "r²SCAN in our DFT code: both charges' relaxations, the points of both curves, and the searches for lower electronic states (216 atoms): 2,034 s on 32 vCPUs (Intel Xeon 6975P-C).", "r²SCAN relaxation of the perfect supercell, and band edges in the primitive cell, in our DFT code (216 atoms): 44 s on 32 vCPUs (Intel Xeon)."]}